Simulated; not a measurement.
{"formula": "Ag2Pb5Cl12", "space_group": "C2/m", "property": "electric field gradients and quadrupole couplings", "method": {"name": "r²SCAN+rVV10", "program": "dft", "known_error": "In our tests on 74 crystals, 83 quadrupole couplings of various elements lay typically 10% from the measured ones, and within 25% four times in five, though small ones can be far off."}, "notes": ["The gradients are for atoms at rest. Vzz is the tensor's principal value of largest size. A coupling is the size of eQVzz/h, for the isotope's tabulated quadrupole moment Q (Stone, IAEA, INDC(NDS)-0833, 2021). A site's number counts its element's sites in the structure's order.", "Spin–orbit coupling is left out, which can move the gradients at and beside Pb. In our tests it moved some heavy elements' by next to nothing, and Bi's in Bi₂Se₃ by over half.", "We haven't compared a gradient at Pb1, Pb2 and Pb3 with measurement, so the known error doesn't cover it.", "The remaining notes are on the crystal's structure and ground state.", "r²SCAN+rVV10 puts Cu's and Ag's filled d levels too high, so such a compound's gap is typically 1 to 2 eV too narrow, and can close.", "With spin–orbit coupling a gap in r²SCAN+rVV10 is usually too narrow, so it needn't be nearer the real one than the gap without."], "caution": "Some of these results are doubtful; see the notes after them.", "values": {"sites": {"Ag": {"Vzz_1e21_V_per_m2": -3.09, "asymmetry": 0.27}, "Pb1": {"Vzz_1e21_V_per_m2": -28.4, "asymmetry": 0.36}, "Pb2": {"Vzz_1e21_V_per_m2": -5.75, "asymmetry": 0.13}, "Pb3": {"Vzz_1e21_V_per_m2": -8.98, "asymmetry": 0.06}, "Cl1": {"Vzz_1e21_V_per_m2": 7.63, "asymmetry": 0.53, "Vzz_axis": "along c", "isotope": "35Cl", "quadrupole_coupling_size_MHz": 15.1, "highest_NQR_line_MHz": 7.89}, "Cl2": {"Vzz_1e21_V_per_m2": 7.98, "asymmetry": 0.2, "Vzz_axis": "towards a neighbouring Pb", "isotope": "35Cl", "quadrupole_coupling_size_MHz": 15.8, "highest_NQR_line_MHz": 7.93}, "Cl3": {"Vzz_1e21_V_per_m2": -2.49, "asymmetry": 0.94, "Vzz_axis": "at 82° to its shortest bond (to Pb)", "isotope": "35Cl", "quadrupole_coupling_size_MHz": 4.91, "highest_NQR_line_MHz": 2.8}, "Cl4": {"Vzz_1e21_V_per_m2": -3.25, "asymmetry": 0.55, "Vzz_axis": "at 44° to its shortest bond (to Ag)", "isotope": "35Cl", "quadrupole_coupling_size_MHz": 6.42, "highest_NQR_line_MHz": 3.37}}}, "structure": {"cell": {"a": 16.049, "b": 7.36, "c": 9.383, "beta": 106.77}, "sites": [["Ag", "4g", 0, 0.2271, 0], ["Pb", "2c", 0, 0, 0.5], ["Pb", "4i", 0.308, 0, 0.6533], ["Pb", "4i", 0.3225, 0, 0.1581], ["Cl", "4i", 0.0341, 0, 0.8072], ["Cl", "4i", 0.4922, 0, 0.785], ["Cl", "8j", 0.1484, 0.2548, 0.5657], ["Cl", "8j", 0.1769, 0.2586, 0.1012]], "relaxed_in": "r²SCAN+rVV10", "starting_structure": "a calculated one from the Alexandria database"}, "ground_state": {"method": "r²SCAN+rVV10", "program": "dft", "energy_above_hull_meV_per_atom": 60, "magnetic_order": "none"}, "notes_on_the_results": {"notes": ["By Löwdin's projections, Cl1's p orbital along the axis of Vzz holds 1.76 electrons, and the two across it 1.91 each on average; Cl2's p orbital along the axis of Vzz holds 1.71 electrons, and the two across it 1.90 each on average; Cl4's p orbital along the axis of Vzz holds 1.88 electrons, and the two across it 1.80 each on average. These counts move charge from anions to cations, so they compare only between sites with like neighbours, and to about 0.03 electron. In our tests an imbalance of under 0.2 electron followed the gradient poorly.", "Where the asymmetry is near 1, Vzz's sign and axis say little."]}, "run_times": {"this_property": ["r²SCAN+rVV10 single point with electric field gradients (19 atoms, 75 k-points): 8 s on 16 vCPUs (AMD EPYC).", "r²SCAN+rVV10 single point (19 atoms, 75 k-points): 27 s on 16 vCPUs (Intel Xeon).", "Together these used 9.3 vCPU-minutes."]}}